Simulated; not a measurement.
{"material": "amorphous SiO₂/largely crystalline HfO₂ with an oxide layer of 50% Rb and 50% Sr, at 10.9×10¹⁴ cations/cm²", "family": "thinner and thicker dipole layers between amorphous silica and largely crystalline hafnia", "design": {"dopant": "Rb", "codopant": "Sr", "share": 50, "cations": 12}, "added_cations_1e14_per_cm2": {"Rb": 5.44, "Sr": 5.44}, "method": "Learned potentials made this structure. NEP89 quenched the two films, and PET-MAD relaxed them, and then, with every mass set to 25 u, melted the middle of the stack at 5000 K, held it at 3200 K for 4.5 ps, cooled it to 1400 K in 9 ps and then to 100 K, and relaxed it. r²SCAN at 500 eV (PAW, Γ point, dipole correction) then relaxed it for up to 12 steps, towards 0.12 eV/Å. Atoms tagged 0 stayed where the potentials put them, and those tagged 2 moved as one body. The undoped stacks' and crystalline oxides' values were calculated beforehand in the DFT code, with the same PAW files. A threshold shift is the vacuum step of a blank, which is the same stack with a layer of HfO₂, less this stack's. The blank's layer has as many cations as this one. What HSE06 adds to the blank is taken from a blank with eight. No cell was tested for whether bonds still join the silica to the hafnia.", "check_against_measurements": "At this dose the method failed its check. With La, Al and Y, mean shifts from the blank were 0.37 V off, where predicting no shift gives 0.29, though the three came out in the measured order. From the stack with no layer, which wasn't the check's zero, they were 0.20 V off. The measured values were interpolated or scaled from other doses, and the other elements and quantities are unchecked at this one. No measured shift was compared for Rb. Measured with Sr alone, in other stacks: the most negative of five caps of unknown dose (Kirsch et al., Applied Physics Letters, 2008), whose shifts were 0.25 to 0.6 V in size (Sivasubramani et al., VLSI Symposium 2007).", "limits": "There is no silicon channel, gate metal or fixed charge, and the layer was put at the interface by hand. The potentials have no explicit long-range electrostatics. PET-MAD's energies favour large dipoles more than r²SCAN's do, so it probably exaggerates differences between layers. The slab's free faces can set its gap. The melt's height is fixed by an assumed volume for each oxide, which the added thickness mostly repeats.", "note": "This is one small glass. Its step scatters from glass to glass by 0.6 to 1.2 V, depending on the layer, so only the mean of many is a prediction. A state's shares are as the DFT code divides it among the atoms, and another division would give other shares.", "zero_of_the_shifts": "The blank only adds HfO₂ to HfO₂, which should shift nothing, yet its vacuum step lies 0.41 ± 0.05 V from that of the stack with no layer, for an unknown cause. So the zero of these shifts is unsure by about that much, and those from the blank were mostly more negative than the measured ones.", "threshold_shift_of_all_cells_V": {"mean": -2.36, "standard_error": 0.113, "cells": 120, "mean_from_the_stack_with_no_layer": -1.944}, "r2SCAN": {"vacuum_step_hafnia_less_silica_eV": 0.466, "slab_gap_eV": 3.259, "highest_filled_state_shares": {"O": 0.94, "Si": 0.0, "Hf": 0.03, "Sr": 0.03, "Rb": 0.0}, "lowest_empty_state_shares": {"O": 0.63, "Si": 0.31, "Hf": 0.0, "Sr": 0.02, "Rb": 0.03}, "threshold_shift_V": -2.312, "largest_force_left_eV_per_angstrom": 0.085, "dopants": {"Rb": {"effective_coordination_number": 6.06, "oxygen_bond_angstrom": 2.945, "share_of_its_oxygens_on_Si": 0.47, "share_of_its_oxygens_on_Hf": 0.58}, "Sr": {"effective_coordination_number": 5.13, "oxygen_bond_angstrom": 2.563, "share_of_its_oxygens_on_Si": 0.32, "share_of_its_oxygens_on_Hf": 0.68}}, "Si_O_Si_bridges": 43, "oxygens_on_one_Si": 10, "O_O_bonds": 0}, "structure_from_the_learned_potentials": {"cell_angstrom": [10.5, 10.5, 31.0], "elements": "O O Si O O O O Si Si O O Si O O O Si O O Si Si Si O O Si O O O Si O O Si Si O O O O O Si Si O O O Si Si O O Si O O Si O O O O O O O O O Si O Si Si O O O O Si Si O O Si O Hf O Hf O Hf Hf O O Hf Hf O O O O Hf O O O O O O O Hf O Hf O Hf O Hf O O Hf O O Hf O O O Hf O Hf O O O O O Hf O O O Hf O O O O Hf Hf O Hf Hf Hf O O O Hf O O O O O Hf O O Sr O Rb Sr O Rb O Sr Rb Rb O Rb O Sr Sr O Rb O Sr", "tags": "011101000101001110010010000011001100010010101110111010100001101011110111112211121121222211222112111112122111222222221111121112121221121222211222111111111111111111111", "positions_angstrom": [[2.293, 9.936, 7.352], [8.334, 0.409, 9.504], [5.658, 6.393, 15.752], [9.737, 6.883, 12.348], [10.026, 10.475, 7.557], [9.395, 4.468, 11.538], [7.614, 9.796, 6.248], [3.198, 8.731, 6.757], [0.568, 2.601, 8.825], [3.063, 4.646, 11.352], [9.346, 1.275, 5.46], [5.381, 9.571, 9.856], [1.461, 1.271, 8.833], [9.196, 4.045, 5.592], [4.875, 3.482, 12.869], [7.174, 7.202, 9.313], [5.854, 5.525, 17.108], [6.15, 9.936, 8.404], [1.002, 10.329, 8.251], [5.348, 3.73, 14.443], [3.392, 6.002, 7.634], [3.493, 7.612, 7.91], [4.89, 5.342, 14.721], [0.441, 7.893, 5.957], [5.853, 1.203, 6.442], [0.282, 7.858, 7.599], [1.754, 5.787, 7.7], [6.083, 5.442, 6.899], [8.359, 8.278, 8.86], [7.614, 2.457, 10.998], [0.398, 6.431, 8.409], [9.341, 2.633, 6.381], [7.966, 6.256, 10.385], [3.825, 2.637, 10.396], [2.081, 8.043, 5.685], [0.166, 2.857, 7.283], [4.703, 9.292, 6.276], [3.084, 3.987, 9.82], [6.062, 10.117, 6.787], [10.09, 9.16, 5.376], [4.788, 7.696, 16.067], [6.029, 2.026, 8.903], [9.449, 5.986, 11.035], [9.2, 10.286, 6.152], [0.318, 9.599, 9.606], [1.574, 3.753, 9.326], [8.404, 7.946, 15.224], [9.614, 5.577, 7.813], [0.609, 9.164, 12.877], [3.556, 3.118, 11.996], [9.937, 2.504, 9.936], [6.267, 6.156, 8.342], [8.932, 9.12, 11.278], [4.55, 5.86, 6.432], [6.121, 0.217, 10.819], [10.116, 6.56, 5.445], [7.469, 5.895, 6.126], [5.995, 3.833, 6.903], [8.076, 2.392, 7.36], [7.039, 1.303, 10.008], [3.839, 9.6, 10.127], [9.087, 5.544, 6.237], [9.198, 2.834, 11.371], [3.85, 4.76, 8.603], [8.521, 8.723, 13.759], [8.221, 9.023, 16.38], [6.046, 8.06, 10.128], [9.113, 9.502, 9.724], [6.465, 2.39, 7.385], [9.657, 2.095, 12.669], [0.175, 6.395, 9.995], [9.68, 8.531, 12.61], [0.519, 4.813, 16.919], [8.102, 3.409, 21.458], [4.663, 0.5, 23.615], [8.155, 1.762, 25.194], [9.792, 9.689, 22.002], [1.151, 9.738, 21.182], [9.887, 4.696, 18.467], [6.401, 2.913, 25.622], [3.009, 9.495, 21.948], [4.3, 1.589, 16.992], [9.901, 4.348, 24.091], [9.973, 4.512, 21.938], [4.662, 5.75, 23.609], [9.908, 0.471, 25.568], [1.152, 0.505, 23.61], [4.657, 7.009, 25.191], [9.406, 6.555, 18.9], [1.71, 1.276, 20.695], [9.911, 8.163, 25.621], [8.158, 8.478, 23.807], [4.66, 8.477, 23.802], [6.38, 9.656, 21.898], [7.943, 4.524, 19.857], [4.656, 1.762, 25.194], [4.892, 4.638, 19.543], [4.713, 8.542, 21.237], [5.305, 10.38, 16.962], [4.773, 5.347, 21.355], [10.32, 0.767, 17.16], [1.153, 1.763, 25.192], [8.309, 9.8, 19.655], [1.152, 3.229, 23.801], [1.154, 7.013, 25.187], [2.576, 2.086, 12.656], [4.472, 8.926, 19.347], [3.793, 8.917, 17.442], [6.412, 0.472, 25.565], [4.655, 3.224, 23.799], [2.904, 5.72, 25.553], [9.908, 9.6, 24.094], [8.151, 5.755, 23.61], [2.904, 4.343, 24.088], [8.152, 3.228, 23.803], [1.147, 5.753, 23.607], [8.315, 3.966, 17.349], [1.172, 4.864, 19.92], [5.895, 2.35, 17.965], [8.11, 0.23, 21.317], [0.008, 2.724, 19.189], [2.905, 8.16, 25.619], [2.872, 4.351, 21.95], [1.253, 1.118, 18.368], [7.165, 1.868, 20.661], [6.406, 5.72, 25.567], [6.329, 4.202, 22.051], [6.405, 8.162, 25.624], [0.724, 2.945, 21.014], [6.411, 9.595, 24.096], [8.163, 0.505, 23.612], [1.534, 6.033, 21.492], [6.567, 4.132, 18.361], [6.404, 4.347, 24.093], [2.385, 7.55, 17.39], [9.903, 2.914, 25.621], [2.905, 0.471, 25.561], [8.157, 7.01, 25.195], [2.904, 2.912, 25.619], [2.822, 2.488, 18.036], [2.708, 0.102, 17.061], [1.157, 8.48, 23.797], [9.902, 5.721, 25.563], [2.908, 9.596, 24.094], [6.914, 3.582, 14.558], [0.647, 7.696, 21.077], [2.05, 0.104, 11.343], [9.697, 7.026, 15.427], [1.835, 6.947, 14.485], [8.639, 7.188, 21.186], [3.349, 6.865, 21.202], [7.207, 0.838, 13.506], [5.971, 6.962, 21.141], [9.01, 4.665, 15.152], [6.9, 7.806, 18.413], [0.829, 1.146, 14.614], [4.456, 2.723, 15.359], [4.447, 1.757, 21.092], [7.111, 6.833, 15.092], [0.017, 8.267, 17.648], [7.893, 0.63, 17.648], [1.136, 9.775, 19.238], [5.683, 6.153, 12.141], [9.569, 1.945, 21.61], [2.764, 5.067, 17.936]]}, "structure_after_r2SCAN": {"cell_angstrom": [10.5, 10.5, 31.0], "elements": "O O Si O O O O Si Si O O Si O O O Si O O Si Si Si O O Si O O O Si O O Si Si O O O O O Si Si O O O Si Si O O Si O O Si O O O O O O O O O Si O Si Si O O O O Si Si O O Si O Hf O Hf O Hf Hf O O Hf Hf O O O O Hf O O O O O O O Hf O Hf O Hf O Hf O O Hf O O Hf O O O Hf O Hf O O O O O Hf O O O Hf O O O O Hf Hf O Hf Hf Hf O O O Hf O O O O O Hf O O Sr O Rb Sr O Rb O Sr Rb Rb O Rb O Sr Sr O Rb O Sr", "tags": "011101000101001110010010000011001100010010101110111010100001101011110111112211121121222211222112111112122111222222221111121112121221121222211222111111111111111111111", "positions_angstrom": [[2.293, 9.936, 7.352], [8.324, 0.382, 9.516], [5.715, 6.359, 15.725], [9.718, 6.826, 12.352], [10.026, 10.475, 7.557], [9.393, 4.421, 11.515], [7.614, 9.796, 6.248], [3.198, 8.731, 6.757], [0.568, 2.601, 8.825], [3.046, 4.613, 11.355], [9.346, 1.275, 5.46], [5.371, 9.561, 9.85], [1.461, 1.271, 8.833], [9.196, 4.045, 5.592], [4.905, 3.462, 12.831], [7.182, 7.197, 9.318], [5.978, 5.492, 17.065], [6.15, 9.936, 8.404], [1.002, 10.329, 8.251], [5.412, 3.695, 14.403], [3.392, 6.002, 7.634], [3.493, 7.612, 7.91], [4.949, 5.296, 14.696], [0.441, 7.893, 5.957], [5.853, 1.203, 6.442], [0.282, 7.858, 7.599], [1.754, 5.787, 7.7], [6.083, 5.442, 6.899], [8.363, 8.266, 8.846], [7.606, 2.437, 10.998], [0.398, 6.431, 8.409], [9.341, 2.633, 6.381], [7.97, 6.23, 10.368], [3.841, 2.629, 10.371], [2.081, 8.043, 5.685], [0.166, 2.857, 7.283], [4.703, 9.292, 6.276], [3.086, 3.974, 9.824], [6.062, 10.117, 6.787], [10.09, 9.16, 5.376], [4.82, 7.642, 16.033], [6.029, 2.026, 8.903], [9.443, 5.945, 11.036], [9.2, 10.286, 6.152], [0.318, 9.584, 9.588], [1.578, 3.749, 9.318], [8.433, 7.935, 15.213], [9.614, 5.577, 7.813], [0.653, 9.079, 12.848], [3.577, 3.091, 11.983], [9.876, 2.523, 9.855], [6.267, 6.156, 8.342], [8.958, 9.068, 11.275], [4.55, 5.86, 6.432], [6.102, 0.201, 10.816], [10.116, 6.56, 5.445], [7.469, 5.895, 6.126], [5.995, 3.833, 6.903], [8.076, 2.392, 7.36], [7.028, 1.286, 10.015], [3.824, 9.577, 10.088], [9.087, 5.544, 6.237], [9.2, 2.789, 11.333], [3.85, 4.76, 8.603], [8.555, 8.716, 13.745], [8.238, 9.007, 16.364], [6.053, 8.058, 10.12], [9.112, 9.48, 9.734], [6.465, 2.39, 7.385], [9.733, 1.975, 12.555], [0.166, 6.378, 9.991], [9.708, 8.474, 12.613], [0.567, 4.801, 16.889], [8.151, 3.311, 21.439], [4.716, 0.4, 23.585], [8.208, 1.662, 25.164], [9.84, 9.581, 21.971], [1.202, 9.656, 21.162], [9.948, 4.634, 18.453], [6.454, 2.813, 25.593], [3.058, 9.413, 21.913], [4.361, 1.536, 16.958], [9.954, 4.248, 24.062], [10.03, 4.427, 21.901], [4.715, 5.65, 23.58], [9.96, 0.372, 25.538], [1.204, 0.406, 23.581], [4.71, 6.91, 25.161], [9.426, 6.481, 18.882], [1.753, 1.198, 20.667], [9.963, 8.063, 25.591], [8.211, 8.378, 23.778], [4.712, 8.377, 23.773], [6.446, 9.551, 21.861], [8.019, 4.412, 19.827], [4.708, 1.662, 25.164], [4.952, 4.594, 19.496], [4.759, 8.446, 21.231], [5.351, 10.319, 16.932], [4.825, 5.264, 21.335], [10.383, 0.709, 17.147], [1.205, 1.663, 25.163], [8.398, 9.743, 19.614], [1.204, 3.13, 23.772], [1.207, 6.913, 25.158], [2.606, 2.045, 12.634], [4.504, 8.84, 19.336], [3.829, 8.874, 17.432], [6.464, 0.372, 25.536], [4.707, 3.124, 23.769], [2.957, 5.62, 25.523], [9.96, 9.5, 24.065], [8.203, 5.656, 23.581], [2.956, 4.243, 24.059], [8.205, 3.129, 23.774], [1.199, 5.653, 23.578], [8.382, 3.894, 17.32], [1.214, 4.814, 19.88], [5.947, 2.318, 17.92], [8.168, 0.139, 21.291], [0.087, 2.665, 19.154], [2.958, 8.06, 25.589], [2.913, 4.247, 21.904], [1.316, 1.056, 18.359], [7.218, 1.777, 20.632], [6.458, 5.62, 25.537], [6.376, 4.113, 22.015], [6.458, 8.062, 25.595], [0.787, 2.869, 20.994], [6.463, 9.496, 24.067], [8.216, 0.405, 23.583], [1.578, 5.952, 21.478], [6.632, 4.086, 18.345], [6.456, 4.247, 24.064], [2.429, 7.506, 17.361], [9.955, 2.814, 25.591], [2.958, 0.371, 25.532], [8.209, 6.91, 25.165], [2.956, 2.812, 25.589], [2.89, 2.431, 18.017], [2.761, 0.058, 17.028], [1.21, 8.38, 23.767], [9.954, 5.622, 25.533], [2.961, 9.496, 24.064], [6.985, 3.572, 14.449], [0.721, 7.613, 21.027], [2.02, 0.06, 11.386], [9.733, 7.023, 15.403], [1.877, 6.766, 14.638], [8.674, 7.076, 21.216], [3.402, 6.774, 21.22], [7.25, 0.797, 13.576], [6.022, 6.87, 21.112], [9.054, 4.675, 15.18], [6.948, 7.776, 18.417], [0.843, 1.02, 14.634], [4.547, 2.673, 15.316], [4.494, 1.665, 21.082], [7.148, 6.823, 15.032], [0.036, 8.228, 17.684], [7.955, 0.611, 17.66], [1.206, 9.705, 19.215], [5.666, 6.132, 12.138], [9.628, 1.854, 21.573], [2.824, 5.012, 17.95]]}, "run_times": ["melt and quench of 2 cells with the learned potential PET-MAD, 64 runs (165 atoms): 2,137 to 5,387 s each on 4 vCPUs (AMD EPYC, Intel Xeon).", "r²SCAN relaxation, 121 runs (165 atoms): 129 to 1,321 s each on 16 vCPUs (AMD EPYC, Intel Xeon).", "HSE06 single point, 4 runs (165 atoms): 450 to 978 s each on 16 vCPUs (AMD EPYC, Intel Xeon)."]}